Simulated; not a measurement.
{"material": "amorphous Si₀.₇Hf₀.₃O₂ on Si", "family": "amorphous insulators on silicon, germanium and other cubic channels", "design": {"channel": "Si", "host": "Si", "guest": "Hf", "share": 0.3, "nitrogen": 0}, "what": "one periodic stack of amorphous Si₀.₇Hf₀.₃O₂ and Si(001), with two interfaces", "formula": "Hf12O96Si116", "method": "A stack is periodic, with two abrupt interfaces on Si(001), and has no native oxide, interlayer, hydrogen or fixed charge. The insulator has just enough extra anions to take the electrons of the faces' cut bonds. The insulator was melted and quenched between the faces by the learned potential PET-MAD, with every mass set to 25 u, under restraints that keep the channel whole, its back bonds free of anions, the anions apart and the film unpolarised. Then r²SCAN relaxed it for up to about eight steps at one k-point, with the channel's inner planes held, and lined up the two sides by the potentials at their atoms. The insulator's edges are medians over 6 cells of the glass alone, which PET-MAD quenched and r²SCAN relaxed. They are from PBE0 with 1/ε∞ of exact exchange, in one snapshot of PET-MAD's zero-point and 300 K vibrations. The channel's edges are HSE06's at r²SCAN's lattice, with the valence edge raised as spin–orbit coupling raises r²SCAN's. The code is our DFT code, but for the channel's lattice and spin–orbit shift and the glass's ε∞, which are VASP's.", "check_against_measurements": {"summary": "This method failed its check, against internal photoemission from one group on 12 channels and photoemission from seven groups on silicon. Between channels, a change in the insulator's conduction edge over the channel's valence edge was 0.68 eV off (root mean square), where 0.5 was allowed and predicting no change gives 0.70. A change of insulator was 0.69 eV off for electrons, against 0.64, and 0.87 for holes, against 0.92. Without silica, both were about twice as far off as predicting no change. Against internal photoemission, the conduction edges of insulators other than silica lay 0.5 eV too low on silicon, on average, and 0.5 eV too high on germanium. Barriers for holes were 0.7 eV too high on average, and Al₂O₃'s and HfO₂'s on silicon 0.9 to 2.3 eV too high. Nine of the alloy channels weren't compared, SiGe among them. The channel's gap, which the barrier for electrons subtracts, is unchecked, as are the density, the permittivity and the bonds.", "properties": {}}, "caveats": ["The potential feels no long-range field, and it sets where the ions near the interface end up, and so the interface's dipole. Melting eight pairs again in r²SCAN moved their mean barriers by up to 0.7 eV, and the standard errors leave that out.", "A stack has a gap if r²SCAN gives it over 0.3 eV at its one k-point. The others are averaged in, and the mean is unsound if they are the majority.", "By our own rule, a cell is partly crystallised if its cations' strongest Bragg peak is over half a perfect crystal's. Glassy ones have 0.15 to 0.4 of it, and some lie between.", "The hybrid's gaps of these glasses can miss those of real films by about 2 eV either way. Silica's is 9.9 eV against a measured 8.9 (Afanas'ev and Stesmans, 2000)."], "against_photoemission": "This very pair wasn't compared. In the check's Si₀.₆Hf₀.₄O₂ on Si, the insulator's conduction edge over the channel's valence edge is 0.28 eV above one group's measured value, and the barrier for holes is 1.22 eV above one group's measured value. This design may miss by another amount.", "this_stack": {"electron_barrier_ev": 2.48, "hole_barrier_ev": 4.85, "r2scan_gap_at_one_k_point_ev": 1.267}, "mean_of_all_stacks": {"electron_barrier_ev": 2.41, "hole_barrier_ev": 4.919, "percent_with_a_gap": 90.0}, "partly_crystallised": false, "strongest_bragg_peak_of_the_cations": 0.281, "mean_atom_of_the_channel_faces": {"bonds_to_insulator_anions": 2.0, "bonds_to_insulator_cations": 0.0, "bonds_along_the_face": 0.0, "share_with_under_four_bonds": 0.0}, "largest_force_left_ev_angstrom": 0.067, "quench_ps": 13.8, "structure_from_learned_potential": {"lattice_angstrom": [[10.88, 0.0, 0.0], [0.0, 10.88, 0.0], [0.0, 0.0, 32.503]], "sites_fractional": [["Si", 0.0298, 0.003, 0.419], ["Si", 0.2184, 0.2249, 0.4192], ["Si", 0.0418, 0.5103, 0.4208], ["Si", 0.2554, 0.715, 0.4203], ["Si", 0.5196, 0.025, 0.4165], ["Si", 0.7303, 0.2324, 0.4166], ["Si", 0.5345, 0.5148, 0.4153], ["Si", 0.7374, 0.7266, 0.4227], ["Si", 0.1265, 0.369, 0.3746], ["Si", 0.3734, 0.1298, 0.3777], ["Si", 0.1439, 0.8669, 0.3791], ["Si", 0.3855, 0.6158, 0.3744], ["Si", 0.633, 0.3723, 0.373], ["Si", 0.8813, 0.1183, 0.3801], ["Si", 0.6281, 0.8707, 0.3799], ["Si", 0.8835, 0.6192, 0.3822], ["Si", 0.9957, 0.2472, 0.335], ["Si", 0.2536, 0.0001, 0.3354], ["Si", 0.0037, 0.7494, 0.3377], ["Si", 0.2522, 0.4964, 0.334], ["Si", 0.4971, 0.2521, 0.3343], ["Si", 0.7513, 0.9981, 0.3367], ["Si", 0.5029, 0.7524, 0.3352], ["Si", 0.7586, 0.5041, 0.3352], ["Si", 0.125, 0.125, 0.2929], ["Si", 0.375, 0.375, 0.2929], ["Si", 0.125, 0.625, 0.2929], ["Si", 0.375, 0.875, 0.2929], ["Si", 0.625, 0.125, 0.2929], ["Si", 0.875, 0.375, 0.2929], ["Si", 0.625, 0.625, 0.2929], ["Si", 0.875, 0.875, 0.2929], ["Si", 0.0, 0.0, 0.251], ["Si", 0.25, 0.25, 0.251], ["Si", 0.0, 0.5, 0.251], ["Si", 0.25, 0.75, 0.251], ["Si", 0.5, 0.0, 0.251], ["Si", 0.75, 0.25, 0.251], ["Si", 0.5, 0.5, 0.251], ["Si", 0.75, 0.75, 0.251], ["Si", 0.125, 0.375, 0.2092], ["Si", 0.375, 0.125, 0.2092], ["Si", 0.125, 0.875, 0.2092], ["Si", 0.375, 0.625, 0.2092], ["Si", 0.625, 0.375, 0.2092], ["Si", 0.875, 0.125, 0.2092], ["Si", 0.625, 0.875, 0.2092], ["Si", 0.875, 0.625, 0.2092], ["Si", 0.0, 0.25, 0.1674], ["Si", 0.25, 0.0, 0.1674], ["Si", 0.0, 0.75, 0.1674], ["Si", 0.25, 0.5, 0.1674], ["Si", 0.5, 0.25, 0.1674], ["Si", 0.75, 0.0, 0.1674], ["Si", 0.5, 0.75, 0.1674], ["Si", 0.75, 0.5, 0.1674], ["Si", 0.125, 0.125, 0.1255], ["Si", 0.375, 0.375, 0.1255], ["Si", 0.125, 0.625, 0.1255], ["Si", 0.375, 0.875, 0.1255], ["Si", 0.625, 0.125, 0.1255], ["Si", 0.875, 0.375, 0.1255], ["Si", 0.625, 0.625, 0.1255], ["Si", 0.875, 0.875, 0.1255], ["Si", 0.9996, 0.0023, 0.0836], ["Si", 0.2511, 0.2476, 0.0843], ["Si", 0.9999, 0.504, 0.084], ["Si", 0.2491, 0.747, 0.0826], ["Si", 0.5025, 0.9997, 0.0836], ["Si", 0.7483, 0.2494, 0.0841], ["Si", 0.496, 0.5068, 0.0831], ["Si", 0.7481, 0.7478, 0.0839], ["Si", 0.1271, 0.377, 0.0446], ["Si", 0.3797, 0.127, 0.0422], ["Si", 0.1246, 0.8761, 0.0424], ["Si", 0.3684, 0.6228, 0.0374], ["Si", 0.626, 0.3818, 0.0445], ["Si", 0.8706, 0.1232, 0.0417], ["Si", 0.6238, 0.8698, 0.0418], ["Si", 0.8725, 0.6258, 0.0415], ["Si", 0.9809, 0.275, 0.0061], ["Si", 0.273, 0.9809, 0.0031], ["Si", 0.9762, 0.7729, 0.0023], ["Si", 0.2641, 0.4661, 0.9973], ["Si", 0.4869, 0.2766, 0.0035], ["Si", 0.7663, 0.9742, 0.0007], ["Si", 0.4775, 0.7717, 0.9987], ["Si", 0.7705, 0.4773, 0.0008], ["O", 0.6554, 0.5847, 0.7971], ["Hf", 0.0579, 0.7615, 0.5784], ["O", 0.7428, 0.3102, 0.4596], ["Si", 0.9268, 0.8076, 0.8373], ["O", 0.1042, 0.6117, 0.8919], ["O", 0.2489, 0.4948, 0.5063], ["O", 0.6309, 0.6219, 0.4325], ["Hf", 0.3057, 0.9942, 0.587], ["Si", 0.5648, 0.6047, 0.5667], ["Si", 0.2142, 0.2657, 0.76], ["O", 0.8491, 0.696, 0.8174], ["O", 0.8775, 0.3756, 0.992], ["O", 0.5132, 0.2889, 0.6094], ["Si", 0.13, 0.6485, 0.6523], ["O", 0.5037, 0.5767, 0.7359], ["Si", 0.315, 0.3486, 0.8344], ["Si", 0.0784, 0.4937, 0.7331], ["Si", 0.7724, 0.5725, 0.8267], ["O", 0.0513, 0.2305, 0.9644], ["O", 0.2833, 0.3543, 0.6223], ["O", 0.5822, 0.534, 0.5212], ["Si", 0.2265, 0.5361, 0.9058], ["O", 0.5407, 0.7876, 0.7783], ["O", 0.057, 0.8023, 0.8143], ["Hf", 0.4244, 0.8276, 0.8202], ["Si", 0.7496, 0.0366, 0.7339], ["O", 0.7016, 0.016, 0.9587], ["O", 0.1916, 0.3966, 0.7368], ["O", 0.2195, 0.0335, 0.9602], ["O", 0.844, 0.1939, 0.9217], ["Si", 0.4035, 0.2931, 0.6435], ["O", 0.7955, 0.7781, 0.4661], ["O", 0.8917, 0.0974, 0.6521], ["O", 0.1125, 0.317, 0.5328], ["Si", 0.7935, 0.065, 0.8202], ["O", 0.2782, 0.7367, 0.8023], ["O", 0.2705, 0.0419, 0.8812], ["O", 0.8428, 0.957, 0.5218], ["O", 0.0082, 0.2972, 0.8841], ["O", 0.6463, 0.9565, 0.7085], ["O", 0.5253, 0.1893, 0.5035], ["O", 0.7101, 0.9593, 0.5901], ["Si", 0.1434, 0.7281, 0.7823], ["Hf", 0.8399, 0.2944, 0.8621], ["O", 0.7964, 0.1713, 0.7241], ["O", 0.1352, 0.7986, 0.7384], ["Si", 0.2227, 0.8408, 0.7011], ["Hf", 0.1407, 0.2893, 0.5921], ["O", 0.4804, 0.4544, 0.4586], ["Si", 0.0567, 0.7393, 0.9122], ["O", 0.8635, 0.1418, 0.5758], ["O", 0.9482, 0.4235, 0.7371], ["O", 0.7208, 0.5171, 0.9554], ["O", 0.3752, 0.8783, 0.9903], ["O", 0.8698, 0.9442, 0.8319], ["Hf", 0.6114, 0.3468, 0.4994], ["O", 0.4216, 0.0074, 0.8231], ["O", 0.0877, 0.5538, 0.6875], ["O", 0.6851, 0.3478, 0.8947], ["O", 0.9847, 0.9249, 0.4591], ["O", 0.1407, 0.156, 0.737], ["Si", 0.5986, 0.6651, 0.7588], ["Si", 0.1751, 0.9949, 0.9147], ["Hf", 0.3967, 0.588, 0.5005], ["O", 0.7268, 0.1305, 0.8587], ["O", 0.2425, 0.2977, 0.4622], ["O", 0.5663, 0.9452, 0.5276], ["O", 0.2493, 0.7257, 0.6705], ["O", 0.1238, 0.1137, 0.4324], ["O", 0.3643, 0.1477, 0.6546], ["O", 0.0249, 0.7111, 0.9597], ["O", 0.9798, 0.7596, 0.5222], ["O", 0.3963, 0.4165, 0.8], ["O", 0.0446, 0.0621, 0.9067], ["O", 0.6272, 0.7404, 0.5712], ["Si", 0.9929, 0.1949, 0.9206], ["O", 0.4696, 0.918, 0.6011], ["O", 0.7479, 0.2982, 0.6292], ["Si", 0.8694, 0.2128, 0.6208], ["O", 0.1464, 0.9567, 0.6785], ["O", 0.1994, 0.2831, 0.8092], ["O", 0.5235, 0.728, 0.9533], ["O", 0.9476, 0.9166, 0.5945], ["O", 0.3396, 0.9177, 0.7182], ["Hf", 0.819, 0.3177, 0.7594], ["O", 0.7059, 0.7151, 0.7272], ["Si", 0.9017, 0.8508, 0.4925], ["O", 0.5331, 0.5373, 0.9047], ["Si", 0.6423, 0.358, 0.5996], ["O", 0.5623, 0.2387, 0.9632], ["O", 0.4186, 0.6324, 0.5593], ["O", 0.0308, 0.761, 0.6444], ["Si", 0.8398, 0.9962, 0.5697], ["O", 0.3554, 0.2228, 0.7456], ["O", 0.3362, 0.7205, 0.463], ["Hf", 0.9531, 0.9302, 0.6604], ["O", 0.6851, 0.3299, 0.5531], ["O", 0.327, 0.6433, 0.9132], ["O", 0.3926, 0.238, 0.8554], ["O", 0.2054, 0.852, 0.574], ["O", 0.801, 0.8206, 0.6589], ["O", 0.872, 0.1933, 0.8071], ["Si", 0.1574, 0.3852, 0.4921], ["O", 0.9858, 0.3041, 0.6217], ["Si", 0.4712, 0.6723, 0.9102], ["Si", 0.477, 0.0481, 0.5067], ["O", 0.7074, 0.0315, 0.7818], ["O", 0.9387, 0.7848, 0.8863], ["O", 0.508, 0.0692, 0.8967], ["O", 0.3779, 0.3713, 0.99], ["O", 0.0954, 0.5905, 0.7711], ["O", 0.6465, 0.3551, 0.7556], ["O", 0.8309, 0.4335, 0.8176], ["O", 0.1585, 0.848, 0.9105], ["O", 0.351, 0.0509, 0.5329], ["O", 0.1384, 0.6233, 0.4285], ["Si", 0.5891, 0.8873, 0.5736], ["O", 0.6304, 0.1231, 0.4255], ["O", 0.2641, 0.4381, 0.8709], ["O", 0.8761, 0.8774, 0.989], ["O", 0.8588, 0.9287, 0.7235], ["O", 0.0397, 0.4383, 0.4654], ["O", 0.6162, 0.5085, 0.6015], ["Si", 0.4009, 0.0916, 0.8637], ["O", 0.1756, 0.1176, 0.5978], ["O", 0.4492, 0.3616, 0.6843], ["O", 0.2029, 0.4813, 0.9518], ["O", 0.1312, 0.6034, 0.6048], ["O", 0.7541, 0.5673, 0.8763], ["Hf", 0.6526, 0.1471, 0.9212], ["Si", 0.74, 0.8376, 0.7025], ["Hf", 0.2864, 0.0874, 0.7057], ["O", 0.4548, 0.9942, 0.4603], ["Si", 0.6716, 0.4903, 0.9093], ["Hf", 0.4761, 0.3981, 0.7438], ["O", 0.4938, 0.7613, 0.8716]]}, "structure_after_r2scan": {"lattice_angstrom": [[10.88, 0.0, 0.0], [0.0, 10.88, 0.0], [0.0, 0.0, 32.503]], "sites_fractional": [["Si", 0.0268, 0.0078, 0.418], ["Si", 0.2166, 0.227, 0.4176], ["Si", 0.0387, 0.514, 0.4191], ["Si", 0.249, 0.7206, 0.4185], ["Si", 0.52, 0.0273, 0.4131], ["Si", 0.7278, 0.2346, 0.4164], ["Si", 0.53, 0.5198, 0.4137], ["Si", 0.7311, 0.7313, 0.42], ["Si", 0.1246, 0.3714, 0.3738], ["Si", 0.3723, 0.1332, 0.3764], ["Si", 0.1394, 0.8706, 0.3784], ["Si", 0.3806, 0.6194, 0.3739], ["Si", 0.6305, 0.3746, 0.3731], ["Si", 0.8797, 0.1224, 0.3799], ["Si", 0.6258, 0.8727, 0.3774], ["Si", 0.8802, 0.6216, 0.3818], ["Si", 0.9957, 0.2476, 0.3344], ["Si", 0.2528, 0.0009, 0.3348], ["Si", 0.0027, 0.7497, 0.3372], ["Si", 0.2516, 0.4966, 0.3333], ["Si", 0.4978, 0.2534, 0.3336], ["Si", 0.7522, 0.0002, 0.3359], ["Si", 0.5014, 0.7518, 0.334], ["Si", 0.7574, 0.5042, 0.3349], ["Si", 0.125, 0.125, 0.2929], ["Si", 0.375, 0.375, 0.2929], ["Si", 0.125, 0.625, 0.2929], ["Si", 0.375, 0.875, 0.2929], ["Si", 0.625, 0.125, 0.2929], ["Si", 0.875, 0.375, 0.2929], ["Si", 0.625, 0.625, 0.2929], ["Si", 0.875, 0.875, 0.2929], ["Si", 0.0, 0.0, 0.251], ["Si", 0.25, 0.25, 0.251], ["Si", 0.0, 0.5, 0.251], ["Si", 0.25, 0.75, 0.251], ["Si", 0.5, 0.0, 0.251], ["Si", 0.75, 0.25, 0.251], ["Si", 0.5, 0.5, 0.251], ["Si", 0.75, 0.75, 0.251], ["Si", 0.125, 0.375, 0.2092], ["Si", 0.375, 0.125, 0.2092], ["Si", 0.125, 0.875, 0.2092], ["Si", 0.375, 0.625, 0.2092], ["Si", 0.625, 0.375, 0.2092], ["Si", 0.875, 0.125, 0.2092], ["Si", 0.625, 0.875, 0.2092], ["Si", 0.875, 0.625, 0.2092], ["Si", 0.0, 0.25, 0.1674], ["Si", 0.25, 0.0, 0.1674], ["Si", 0.0, 0.75, 0.1674], ["Si", 0.25, 0.5, 0.1674], ["Si", 0.5, 0.25, 0.1674], ["Si", 0.75, 0.0, 0.1674], ["Si", 0.5, 0.75, 0.1674], ["Si", 0.75, 0.5, 0.1674], ["Si", 0.125, 0.125, 0.1255], ["Si", 0.375, 0.375, 0.1255], ["Si", 0.125, 0.625, 0.1255], ["Si", 0.375, 0.875, 0.1255], ["Si", 0.625, 0.125, 0.1255], ["Si", 0.875, 0.375, 0.1255], ["Si", 0.625, 0.625, 0.1255], ["Si", 0.875, 0.875, 0.1255], ["Si", 0.998, 0.0033, 0.0836], ["Si", 0.2508, 0.2476, 0.0844], ["Si", 0.9987, 0.5044, 0.084], ["Si", 0.2484, 0.7474, 0.0827], ["Si", 0.5012, 0.0005, 0.0836], ["Si", 0.7472, 0.2504, 0.0839], ["Si", 0.4954, 0.5069, 0.083], ["Si", 0.7479, 0.748, 0.0839], ["Si", 0.1243, 0.3751, 0.0448], ["Si", 0.378, 0.127, 0.0416], ["Si", 0.1227, 0.8762, 0.0426], ["Si", 0.3663, 0.622, 0.0372], ["Si", 0.6239, 0.382, 0.0437], ["Si", 0.8678, 0.1235, 0.041], ["Si", 0.6217, 0.8696, 0.042], ["Si", 0.872, 0.6265, 0.0408], ["Si", 0.9775, 0.2756, 0.0058], ["Si", 0.2709, 0.9798, 0.0035], ["Si", 0.9744, 0.776, 0.002], ["Si", 0.2607, 0.4647, 0.9982], ["Si", 0.4835, 0.2777, 0.003], ["Si", 0.7626, 0.9739, 0.0008], ["Si", 0.4748, 0.7726, 0.9992], ["Si", 0.7688, 0.4783, 0.0004], ["O", 0.659, 0.5953, 0.7951], ["Hf", 0.0357, 0.7692, 0.5758], ["O", 0.7368, 0.3116, 0.4599], ["Si", 0.9251, 0.8147, 0.8365], ["O", 0.1037, 0.6166, 0.8918], ["O", 0.2459, 0.5014, 0.5033], ["O", 0.6254, 0.6273, 0.4313], ["Hf", 0.2912, 0.9942, 0.5785], ["Si", 0.5556, 0.6173, 0.5645], ["Si", 0.201, 0.2848, 0.7602], ["O", 0.8559, 0.6965, 0.8173], ["O", 0.8753, 0.3767, 0.9906], ["O", 0.5062, 0.3052, 0.613], ["Si", 0.1142, 0.6638, 0.6504], ["O", 0.494, 0.5936, 0.7381], ["Si", 0.3082, 0.3589, 0.8348], ["Si", 0.0624, 0.5096, 0.7316], ["Si", 0.7715, 0.5781, 0.8265], ["O", 0.0459, 0.232, 0.9634], ["O", 0.2758, 0.3757, 0.6201], ["O", 0.5758, 0.5459, 0.5197], ["Si", 0.2211, 0.5379, 0.9085], ["O", 0.54, 0.7991, 0.7815], ["O", 0.0545, 0.8185, 0.8129], ["Hf", 0.4136, 0.8307, 0.8209], ["Si", 0.7361, 0.0487, 0.732], ["O", 0.6946, 0.0146, 0.9587], ["O", 0.1766, 0.4144, 0.7365], ["O", 0.214, 0.0331, 0.9609], ["O", 0.8375, 0.1934, 0.921], ["Si", 0.392, 0.3188, 0.645], ["O", 0.7827, 0.7916, 0.463], ["O", 0.8794, 0.113, 0.6493], ["O", 0.1135, 0.3228, 0.531], ["Si", 0.7838, 0.0689, 0.8182], ["O", 0.2717, 0.7423, 0.7984], ["O", 0.2617, 0.0586, 0.8824], ["O", 0.8283, 0.9693, 0.519], ["O", 0.0024, 0.2925, 0.8827], ["O", 0.6323, 0.9706, 0.7063], ["O", 0.5126, 0.1964, 0.4993], ["O", 0.6957, 0.9757, 0.5877], ["Si", 0.1347, 0.7418, 0.7798], ["Hf", 0.8338, 0.2934, 0.8615], ["O", 0.7827, 0.1836, 0.7227], ["O", 0.1262, 0.8145, 0.7365], ["Si", 0.209, 0.8586, 0.6982], ["Hf", 0.1397, 0.2989, 0.59], ["O", 0.4748, 0.4611, 0.4575], ["Si", 0.0577, 0.7461, 0.9113], ["O", 0.8516, 0.1554, 0.5728], ["O", 0.933, 0.4374, 0.7355], ["O", 0.7195, 0.5201, 0.9548], ["O", 0.3729, 0.8785, 0.989], ["O", 0.8578, 0.9459, 0.8291], ["Hf", 0.6007, 0.3535, 0.4968], ["O", 0.4065, 0.0094, 0.8231], ["O", 0.0727, 0.5707, 0.6862], ["O", 0.684, 0.3539, 0.8936], ["O", 0.9786, 0.9334, 0.4586], ["O", 0.1253, 0.175, 0.7381], ["Si", 0.5946, 0.679, 0.7593], ["Si", 0.1708, 0.999, 0.9151], ["Hf", 0.3911, 0.598, 0.4978], ["O", 0.7211, 0.1318, 0.8578], ["O", 0.2415, 0.3008, 0.4607], ["O", 0.5564, 0.9559, 0.5246], ["O", 0.2335, 0.7437, 0.6673], ["O", 0.1227, 0.1164, 0.4318], ["O", 0.3509, 0.1787, 0.6591], ["O", 0.0263, 0.7197, 0.9589], ["O", 0.9574, 0.7673, 0.5206], ["O", 0.3882, 0.4321, 0.8012], ["O", 0.0365, 0.059, 0.9076], ["O", 0.6163, 0.7542, 0.5693], ["Si", 0.9863, 0.1934, 0.9203], ["O", 0.4542, 0.9305, 0.5969], ["O", 0.7444, 0.3178, 0.6262], ["Si", 0.8614, 0.2273, 0.6174], ["O", 0.1281, 0.9738, 0.6773], ["O", 0.1888, 0.3023, 0.8093], ["O", 0.5243, 0.7311, 0.9536], ["O", 0.9325, 0.9302, 0.592], ["O", 0.3273, 0.9353, 0.7141], ["Hf", 0.8075, 0.3285, 0.7588], ["O", 0.694, 0.7302, 0.7253], ["Si", 0.8873, 0.8622, 0.49], ["O", 0.5296, 0.5409, 0.9044], ["Si", 0.6315, 0.3723, 0.5985], ["O", 0.5591, 0.241, 0.9622], ["O", 0.4094, 0.6443, 0.557], ["O", 0.0141, 0.7753, 0.6425], ["Si", 0.8257, 0.0101, 0.5667], ["O", 0.3415, 0.2419, 0.7455], ["O", 0.3284, 0.7309, 0.4615], ["Hf", 0.9375, 0.9446, 0.6575], ["O", 0.6639, 0.3361, 0.5519], ["O", 0.3232, 0.6412, 0.9186], ["O", 0.3873, 0.2432, 0.8516], ["O", 0.183, 0.8571, 0.5678], ["O", 0.7838, 0.8358, 0.6557], ["O", 0.8609, 0.1976, 0.8048], ["Si", 0.1562, 0.3898, 0.4896], ["O", 0.9827, 0.3123, 0.6181], ["Si", 0.4654, 0.6738, 0.9119], ["Si", 0.467, 0.0542, 0.5014], ["O", 0.6955, 0.0392, 0.78], ["O", 0.9402, 0.7937, 0.8853], ["O", 0.5019, 0.0754, 0.8948], ["O", 0.3741, 0.3711, 0.9881], ["O", 0.0777, 0.6077, 0.7691], ["O", 0.6353, 0.3662, 0.7544], ["O", 0.8235, 0.4364, 0.8176], ["O", 0.1625, 0.852, 0.908], ["O", 0.3359, 0.0527, 0.5251], ["O", 0.1333, 0.628, 0.4279], ["Si", 0.5772, 0.9005, 0.5707], ["O", 0.6317, 0.1216, 0.4252], ["O", 0.262, 0.4409, 0.8736], ["O", 0.8734, 0.879, 0.988], ["O", 0.8449, 0.9416, 0.7205], ["O", 0.0365, 0.4407, 0.4637], ["O", 0.6073, 0.5228, 0.5997], ["Si", 0.3923, 0.0988, 0.863], ["O", 0.1821, 0.1281, 0.596], ["O", 0.4328, 0.3943, 0.6849], ["O", 0.1911, 0.4806, 0.9535], ["O", 0.1134, 0.6158, 0.6033], ["O", 0.7475, 0.5769, 0.8757], ["Hf", 0.6477, 0.1459, 0.9215], ["Si", 0.7253, 0.8515, 0.6996], ["Hf", 0.2689, 0.1059, 0.7057], ["O", 0.451, 0.9946, 0.4561], ["Si", 0.6689, 0.4956, 0.9089], ["Hf", 0.4652, 0.4155, 0.7446], ["O", 0.4765, 0.7632, 0.8725]]}, "definitions": "The barrier for holes is the channel's valence edge less the insulator's, and that for electrons is the insulator's conduction edge less the channel's. By our own rule, the glass's valence edge passes over one filled level for every 20 anions, which in oxides usually puts it 0.2 to 0.7 eV under the highest, and with nitrogen can put it further. Its conduction edge passes over up to as many empty levels that are spread over fewer than ten atoms.", "run_times": ["r²SCAN and HSE06 on the channel's crystal in our DFT code (8 atoms): 26 s on 16 vCPUs (Intel Xeon).", "melt, quench and vibrations of the glass with PET-MAD, 6 runs (111 atoms): 2,100 to 2,562 s each on 4 vCPUs (AMD EPYC).", "r²SCAN relaxation of the glass in our DFT code, 6 runs (111 atoms): 136 to 384 s each on 16 vCPUs (AMD EPYC, Intel Xeon).", "levels of the glass in our DFT code, once with HSE06 and twice with dielectric-dependent PBE0, 6 runs (111 atoms): 381 to 595 s each on 16 vCPUs (AMD EPYC, Intel Xeon).", "melt and quench of the insulator on the channel with PET-MAD, 10 runs (224 atoms): 524 to 1,527 s each on 16 vCPUs (AMD EPYC, Intel Xeon).", "r²SCAN relaxation of the stack in our DFT code, 10 runs (224 atoms): 107 to 235 s each on 16 vCPUs (AMD EPYC, Intel Xeon)."]}